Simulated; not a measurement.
{"formula": "Zr2Ni2GaBi", "space_group": "I-42d", "property": "surface energy and band edges", "of": {"face": "(1 0 1)", "terminations": ["Ni, with ZrBi at 0.70 Å, Ni at 1.41 Å and ZrGa at 2.06 Å beneath it as cut", "ZrBi, with Ni at 0.71 Å and ZrGa at 1.36 Å beneath it as cut"]}, "method": {"name": "r²SCAN on a slab, with HSE06 for the band edges that are marked so", "program": "dft", "known_error": "In our tests on ten faces, ionisation energies were on average 0.4 eV off in HSE06 and 0.8 in r²SCAN, and up to 1.1 and 1.7 too low (MgO), and seven faces' affinities 0.3 and 0.4 eV off on average, and up to 0.9 and 1.2; the surface energy is untested."}, "notes": ["The slab has no spin, so any moment that Ni would take up at the face is left out.", "The band edges are the crystal's own, and leave out the face's states in the gap, which either side may hold.", "The cut breaks 9.7 Zr–Bi (3.04 to 3.13 Å), 9.7 Zr–Ni (2.53 to 2.72 Å), 7.3 Ni–Bi (2.66 Å), 4.9 Zr–Ga (3.04 Å) and 2.4 Ni–Ga (2.59 Å) bonds per nm², for the two new faces together.", "The slab's two sides differ, so its energy and stress are their means, and any pair of numbers is in the order of the terminations.", "The slab is bare and stoichiometric. A learned potential (PET-OMat) chose its cut and starting positions, from which r²SCAN relaxed it, with its middle held. A reconstruction may have been missed.", "The remaining notes are on the crystal's structure and ground state.", "In an intermetallic compound, boride, carbide or silicide of a transition metal, the gap in r²SCAN can be too wide as well as too narrow."], "values": {"mean_surface_energy_J_per_m2": 1.71, "ionisation_energy_eV": [4.29, 4.34], "electron_affinity_eV": [3.66, 3.72], "ionisation_energy_hse06_eV": [4.26, 4.35], "electron_affinity_hse06_eV": [3.67, 3.76], "filled_surface_states_above_valence_top_eV": 0.31, "mean_tensile_surface_stress_averaged_over_directions_N_per_m": 1.7, "outer_atoms_move_out_from_slab_middle_A": [{"Ni": -0.27}, {"Zr": -0.3, "Bi": 0.21}]}, "structure": {"cell": {"a": 6.074, "c": 12.105}, "sites": [["Zr", "8c", 0, 0, 0.2413], ["Ni", "8d", 0.2399, 0.25, 0.125], ["Ga", "4a", 0, 0, 0], ["Bi", "4b", 0, 0, 0.5]], "relaxed_in": "r²SCAN", "starting_structure": "a calculated one from the Open Quantum Materials Database", "slab": {"atoms": 36, "thickness_A": 16.3, "surface_cell": {"a": 6.07, "b": 7.42, "gamma": 114.2}}}, "ground_state": {"method": "r²SCAN", "program": "dft", "energy_above_hull_meV_per_atom": 0, "magnetic_order": "none"}, "notes_on_the_results": {"notes": ["The values leave out spin–orbit coupling, which takes the crystal's gap from 0.63 to 0.62 eV, and can move both band edges.", "Another cut of this face gives 1.72 J/m²."]}, "run_times": {"this_property": ["The learned potential PET-OMat, first guess at the structure, which DFT may not use (12 atoms): 7 s on 4 vCPUs (Intel Xeon).", "The learned potential PET-OMat, screening and relaxations of candidate slabs, 3 runs (at most 128 atoms): from 45 s (1 face) to 3.1 min (13 faces) on 16 vCPUs, summing to 4.7 min.", "r²SCAN single point, 21 runs: from 32 s (24 atoms, 20 k-points, cell with vacuum) to 7.5 min (60 atoms, 56 k-points, cell with vacuum) on 16 vCPUs (Intel Xeon), summing to 41 min.", "r²SCAN single point, 7 runs: from 48 s (12 atoms, 150 k-points) to 2.4 min (24 atoms, 105 k-points) on 4 vCPUs (Intel Xeon), summing to 9.7 min.", "r²SCAN relaxation in a fixed cell, 13 runs (cell with vacuum): from 38 s (24 atoms, 16 k-points, 4 steps) to 3.6 min (60 atoms, 25 k-points, 4 steps) on 16 vCPUs (Intel Xeon), summing to 20 min.", "HSE06 single point with band energies (12 atoms, 75 k-points, bands at 3 k-points): 63 s on 16 vCPUs (Intel Xeon).", "r²SCAN single point with band energies (12 atoms, 75 k-points, bands at 1 k-point): 18 s on 4 vCPUs (Intel Xeon).", "r²SCAN single point with band energies, 2 runs (cell with vacuum): 1.7 min (36 atoms, 20 k-points, bands at 20 k-points) and 3.9 min (72 atoms, 15 k-points, bands at 14 k-points) on 16 vCPUs (Intel Xeon).", "HSE06 single point, 5 runs (cell with vacuum): from 1.8 min (24 atoms, 9 k-points) to 7.8 min (48 atoms, 6 k-points) on 16 vCPUs (Intel Xeon), summing to 23 min.", "Together these used 26 vCPU-hours.", "These runs were for 5 cuts of its faces together."]}}